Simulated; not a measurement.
{"formula": "BaPt2Zn", "space_group": "R-3m", "property": "Bader charges", "method": {"name": "r²SCAN, with Bader's analysis of the density", "program": "our DFT code", "known_error": "In our tests on over 100 crystals, our DFT code's and VASP's mean charges of an element differed by 0.01 e in the median, and by about 0.3 e at most, in perchlorates, where our DFT code's match a calculation with all the electrons."}, "notes": ["A Bader charge is not an oxidation state: in a salt it's usually smaller, and in an alloy it also counts how the atoms share the space.", "Our own script averages the atoms' charges, and gives any maximum of the density on a bond between two like atoms of a non-metal or metalloid to those atoms.", "Electrons between the atoms, as in an electride, count as an atom's unless the density has a maximum there.", "The values leave out spin–orbit coupling."], "values": {"mean_charges_e": {"Ba": 1.32, "Pt": -0.86, "Zn": 0.4}, "mean_basin_volumes_Å3": {"Ba": 28.1, "Pt": 25.8, "Zn": 16.0}}, "structure": {"cell": {"a": 4.479, "c": 16.499}, "sites": [["Ba", "3a", 0, 0, 0], ["Pt", "6c", 0, 0, 0.1903], ["Zn", "3b", 0, 0, 0.5]], "relaxed_in": "r²SCAN", "starting_structure": "a calculated one from the Alexandria database"}, "ground_state": {"method": "r²SCAN", "program": "our DFT code", "energy_above_hull_meV_per_atom": 93, "magnetic_order": "none"}, "run_times": {"this_property": ["Our DFT code, r²SCAN single point with Bader charges (4 atoms, 2,560 k-points): 43 s on 4 vCPUs (Intel Xeon)."]}}